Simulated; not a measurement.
{"formula": "Ca3SnSe4", "space_group": "Cmmm", "property": "effective masses", "method": {"name": "r²SCAN+rVV10 without spin–orbit coupling or phonons, as the bare bands' conductivity masses, averaged over each edge's carriers at 300 K", "program": "The DFT code and BoltzTraP2 26.3.1", "known_error": "In our tests against HSE06 with spin–orbit coupling, r²SCAN's mean masses were 8% off for the electrons of 12 semiconductors and 13% off for the holes of nine, which were mostly too light."}, "notes": ["A carrier's mass is the harmonic mean over directions.", "The distance to the next band is the least at one k-point, among the states within 0.1 eV of the edge.", "Spin–orbit coupling on its heavy atoms can change the masses markedly.", "Coordinates of k are in the reciprocal axes of the conventional cell.", "The remaining notes are on the crystal's structure and ground state.", "The gap in r²SCAN+rVV10 is typically 20 to 30% too narrow, by our tests."], "caution": "The crystal's structure or ground state is in some doubt; see the notes after the results.", "structure": {"cell": {"a": 8.431, "b": 11.904, "c": 4.198}, "sites": [["Ca", "2a", 0, 0, 0], ["Ca", "4f", 0.25, 0.25, 0.5], ["Sn", "2b", 0.5, 0, 0], ["Se", "4h", 0.2448, 0, 0.5], ["Se", "4i", 0, 0.2479, 0]], "relaxed_in": "r²SCAN+rVV10", "starting_structure": "a calculated one from the Alexandria database"}, "values": {"electron_mass_mₑ": 0.45, "electron_masses_by_direction_mₑ": {"along c": 0.35, "along a": 0.37, "along b": 0.84}, "electron_density_of_states_mass_mₑ": 0.66, "effective_density_of_conduction_states_at_300_K_per_cm3": 1.3e+19, "conduction_bottom_at": "Γ", "distance_to_the_next_conduction_band_eV": 0.02, "hole_mass_mₑ": 0.87, "hole_masses_by_direction_mₑ": {"along a": 0.45, "along c": 1.0, "along b": 4.7}, "hole_density_of_states_mass_mₑ": 2.0, "effective_density_of_valence_states_at_300_K_per_cm3": 7.2e+19, "valence_top_at": "zone-boundary point k = (0.5, 0.5, 0)", "distance_to_the_next_valence_band_eV": 1.13}, "ground_state": {"method": "r²SCAN+rVV10", "program": "dft", "energy_above_hull_meV_per_atom": 39, "magnetic_order": "none"}, "notes_on_the_results": {"notes": ["The remaining notes are on the crystal's structure and ground state.", "Another structure of this formula, one from Alexandria in space group P4/mmm, lies 18 meV per atom below the crystal."]}, "run_times": {"this_property": ["r²SCAN+rVV10 single point with band energies (8 atoms, 54 k-points, bands at 54 k-points): 22 s on 4 vCPUs (Intel Xeon).", "r²SCAN+rVV10 single point with band energies, 5 runs (8 atoms, 54 k-points): from 7 s (bands at 252 k-points) to 12 s (bands at 320 k-points) on 16 vCPUs (AMD EPYC), summing to 46 s.", "BoltzTraP2, band interpolation and Boltzmann transport (8 atoms, 3 bands, 807 irreducible k-points): 24 s on 4 vCPUs (AMD EPYC).", "Together these used 15 vCPU-minutes."]}}